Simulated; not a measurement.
{"formula": "C16H18BrNO4", "space_group": "P2_1", "property": "relaxed structure and formation energy", "method": {"name": "r²SCAN+rVV10", "program": "dft", "known_error": "On molecular and organic crystals with hydrogen in our tests, none with a Hubbard U, it put 14 formation energies 0.1 eV per atom below their measured enthalpies, and made volumes 5% too small, on average. Its competing phases and elements may have used any of our builds. Put on one zero, their energies agreed within 0.13 meV per atom in nine of ten, but about one magnetic run in fifty ended in another state."}, "notes": ["The hull is built from a list of measured and predicted phases of these elements, in the same method. Most of those were relaxed by a learned potential and then loosely by DFT, which in a few left the potential's cell as it was.", "The formation energy leaves out zero-point energy, which matters with so much hydrogen.", "The cohesive energy is relative to free atoms, and not to free molecules.", "An organic compound can lie far above the hull and still keep, since its bonds change only over high barriers.", "The groups are judged by their atoms' distances, and leave out bonds to metals.", "A label such as C1 counts that element's sites, in the structure's order.", "The formation energy is relative to graphite, H₂ molecules, O₂ molecules, N₂ molecules and solid Br₂.", "Our list of phases has no other structure of this formula, so none was compared.", "In a crystal of molecules, the gap in r²SCAN+rVV10 was typically 35 to 45% narrower than by G₀W₀ in our tests."], "values": {"formation_energy_eV_per_atom": -0.161, "energy_above_hull_meV_per_atom": 297, "cohesive_energy_eV_per_atom": 4.74, "band_gap_eV": 2.49, "gap_is_direct": true, "least_direct_gap_eV": 2.49, "density_g_per_cm3": 1.58, "volume_Å3_per_atom": 9.68, "magnetic_order": "none", "covalent_groups_of_non_metals_per_formula_unit": {"C16H18BrNO4": 1}, "dimensions_of_bonding": 0, "is_polar": true, "nearest_neighbours_Å": {"C–H": 1.08, "C–O": 1.22, "O–N": 1.23, "C–C": 1.34, "C–Br": 1.91}, "neighbours": {"C1 and C5": "1 H at 1.09 to 1.10 Å and 3 C at 1.50 to 1.55 Å", "C2": "3 C (1 at 1.39, 1 at 1.40 and 1 at 1.52 Å)", "C3, C7, C9, C12 and C15": "1 H at 1.08 to 1.09 Å and 2 C at 1.34 to 1.49 Å (C–C–C 118 to 124°)", "C4, C6, C10 and C11": "2 H at 1.09 Å (105 to 108° apart) and 2 C at 1.48 to 1.55 Å (C–C–C 112 to 117°)", "C8": "2 O at 1.22 and 1.34 Å (123° apart) and 1 C at 1.50 Å", "C13": "2 C at 1.39 Å (122° apart) and 1 Br at 1.91 Å", "C14": "2 C at 1.34 and 1.48 Å and 1 N at 1.46 Å", "C16": "3 H at 1.09 Å and 1 O at 1.44 Å", "H1, H2, H3, H4, H5, H6, H7, H8, H9, H10, H11, H12, H13, H14, H15, H16, H17 and H18": "1 C at 1.08 to 1.10 Å", "O1": "1 C at 1.22 Å", "O2": "2 C at 1.34 and 1.44 Å (115° apart)", "O3 and O4": "1 N at 1.23 Å", "N": "2 O at 1.23 Å (123° apart) and 1 C at 1.46 Å", "Br": "1 C at 1.91 Å"}, "lowest_mixture_of_other_formulas": [{"formula": "C", "share_of_atoms": 0.362}, {"formula": "H2O", "space_group": "R-3", "share_of_atoms": 0.3, "formation_energy_eV_per_atom": -1.067, "structure_is_from": "the Materials Project"}, {"formula": "CH4", "space_group": "I-43m", "share_of_atoms": 0.188, "formation_energy_eV_per_atom": -0.258, "structure_is_from": "the Materials Project"}, {"formula": "NH4Br", "space_group": "P-43m", "share_of_atoms": 0.15, "formation_energy_eV_per_atom": -0.6, "structure_is_from": "the Materials Project"}], "energy_above_that_mixture_meV_per_atom": 297}, "structure": {"cell": {"a": 7.819, "b": 5.991, "c": 16.76, "beta": 99.35}, "sites": [["C", "2a", 0.0191, 0, 0.1945], ["C", "2a", 0.025, 0.9605, 0.3433], ["C", "2a", 0.0421, 0.1332, 0.3999], ["C", "2a", 0.0812, 0.5503, 0.8915], ["C", "2a", 0.0926, 0.4823, 0.7377], ["C", "2a", 0.1008, 0.3526, 0.9492], ["C", "2a", 0.1214, 0.7656, 0.3623], ["C", "2a", 0.1396, 0.1961, 0.2121], ["C", "2a", 0.1499, 0.1125, 0.4744], ["C", "2a", 0.1982, 0.1529, 0.9206], ["C", "2a", 0.2226, 0.284, 0.7476], ["C", "2a", 0.2295, 0.7417, 0.4361], ["C", "2a", 0.2418, 0.9157, 0.4912], ["C", "2a", 0.359, 0.2246, 0.8914], ["C", "2a", 0.3698, 0.2954, 0.8166], ["C", "2a", 0.4123, 0.3424, 0.2018], ["H", "2a", 0.0279, 0.7956, 0.0425], ["H", "2a", 0.0124, 0.6803, 0.9192], ["H", "2a", 0.0296, 0.787, 0.6141], ["H", "2a", 0.0965, 0.8481, 0.1932], ["H", "2a", 0.1136, 0.6296, 0.3193], ["H", "2a", 0.1155, 0.0708, 0.8703], ["H", "2a", 0.1602, 0.2472, 0.5181], ["H", "2a", 0.1491, 0.1302, 0.7516], ["H", "2a", 0.1684, 0.4101, 1.0079], ["H", "2a", 0.1652, 0.6387, 0.7375], ["H", "2a", 0.2072, 0.6236, 0.8867], ["H", "2a", 0.2276, 0.031, 0.9691], ["H", "2a", 0.2772, 0.2755, 0.6917], ["H", "2a", 0.3032, 0.59, 0.4502], ["H", "2a", 0.3619, 0.4506, 0.1513], ["H", "2a", 0.4179, 0.4357, 0.258], ["H", "2a", 0.4931, 0.3616, 0.8056], ["H", "2a", 0.4611, 0.7779, 0.8051], ["O", "2a", 0.0924, 0.3822, 0.2274], ["O", "2a", 0.3017, 0.1501, 0.2018], ["O", "2a", 0.3434, 0.7652, 0.0687], ["O", "2a", 0.4939, 0.2422, 0.024], ["N", "2a", 0.486, 0.7461, 0.0475], ["Br", "2a", 0.3885, 0.8771, 0.5928]], "relaxed_in": "r²SCAN+rVV10", "before_relaxation": {"source": "a measured one from the Crystallography Open Database", "space_group": "P2_1", "cell": {"a": 7.96, "b": 6.211, "c": 17.004, "beta": 98.22}, "sites": [["C", "2a", 0.0094, 0, 0.192], ["C", "2a", 0.0159, 0.9568, 0.3392], ["C", "2a", 0.029, 0.1223, 0.3942], ["C", "2a", 0.0903, 0.5493, 0.8918], ["C", "2a", 0.1005, 0.474, 0.7403], ["C", "2a", 0.109, 0.3579, 0.9487], ["C", "2a", 0.1144, 0.7746, 0.3567], ["C", "2a", 0.1259, 0.19, 0.2111], ["C", "2a", 0.1378, 0.1059, 0.4662], ["C", "2a", 0.202, 0.1649, 0.9213], ["C", "2a", 0.2224, 0.2803, 0.749], ["C", "2a", 0.2229, 0.7572, 0.4284], ["C", "2a", 0.2325, 0.9256, 0.4808], ["C", "2a", 0.3597, 0.2288, 0.8889], ["C", "2a", 0.3694, 0.2913, 0.8152], ["C", "2a", 0.4015, 0.3271, 0.2108], ["H", "2a", 0.0035, 0.8121, 0.0427], ["H", "2a", 0.0328, 0.6646, 0.9157], ["H", "2a", 0.0356, 0.7463, 0.6169], ["H", "2a", 0.0777, 0.8697, 0.189], ["H", "2a", 0.1081, 0.6625, 0.3201], ["H", "2a", 0.1272, 0.0886, 0.8805], ["H", "2a", 0.1449, 0.2167, 0.5033], ["H", "2a", 0.1571, 0.1521, 0.7566], ["H", "2a", 0.1687, 0.4057, 0.9994], ["H", "2a", 0.1689, 0.6048, 0.739], ["H", "2a", 0.2026, 0.6006, 0.8854], ["H", "2a", 0.2316, 0.0675, 0.9657], ["H", "2a", 0.2676, 0.2629, 0.6993], ["H", "2a", 0.2875, 0.6337, 0.4404], ["H", "2a", 0.3668, 0.4259, 0.1682], ["H", "2a", 0.3986, 0.3982, 0.2607], ["H", "2a", 0.4724, 0.3448, 0.8038], ["H", "2a", 0.4851, 0.7784, 0.7922], ["O", "2a", 0.08, 0.3684, 0.2265], ["O", "2a", 0.2868, 0.1434, 0.2043], ["O", "2a", 0.3481, 0.7657, 0.0752], ["O", "2a", 0.4967, 0.2468, 0.0183], ["N", "2a", 0.4858, 0.7486, 0.052], ["Br", "2a", 0.3831, 0.9, 0.5784]]}}, "measured": ["Measured at 260 K: a = 7.960 Å, b = 6.211 Å, c = 17.004 Å and β = 98.22° (Chem.Commun., 2014; COD 7115558). The relaxed volume is 6.9% smaller. In the measured cell, the relaxed fractional coordinates put every atom but H within 0.28 Å of its measured place, and every H within 0.34 Å. A measured place of H is often rough, above all where it was found with X-rays, which hardly see H and put it too near the atom that it is bonded to."], "notes_on_the_results": {"notes": ["DFT reaches this structure both by itself and after a learned potential has taken the relaxation's first steps. No distortion of lower symmetry was looked for, except any that an order of spins or orbitals brings, so the crystal may be unstable against one.", "Its volume ends 7% smaller than in the measured structure from which it began. The calculation leaves out thermal and zero-point expansion.", "The strongest bonds, judged by their lengths, form separate C₁₆H₁₈O₄NBr groups, and the shortest contact between those is H–O at 2.12 Å. Between atoms other than H it is O–N at 3.00 Å.", "No moments survive from a start with parallel spins.", "The band gap is direct, at the zone-boundary point k = (0.5, 0, 0). The valence bands are as high at the zone-boundary point k = (0.5, 0, −0.5), to within 0.01 eV. Here k is in the reciprocal axes of the conventional cell."]}, "run_times": {"relaxation_and_ground_state": ["The learned potential PET-MAD, first guess at the structure, which DFT may not use (80 atoms): 48 s on 4 vCPUs (Intel Xeon).", "r²SCAN+rVV10 single point, 2 runs (80 atoms, 12 k-points, spin-polarised): 17 to 29 s each on 16 vCPUs.", "r²SCAN+rVV10 relaxation, 4 runs (80 atoms): from 46 s (60 k-points, 2 steps) to 76 s (12 k-points, 15 steps) on 16 vCPUs (Intel Xeon), summing to 3.6 min.", "r²SCAN+rVV10 single point with band energies, 3 runs (80 atoms, 12 k-points): from 14 s (bands at 11 k-points) to 28 s (bands at 42 k-points) on 16 vCPUs (AMD EPYC), summing to 68 s.", "Together these used 92 vCPU-minutes."]}}